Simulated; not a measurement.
{"formula": "VCrB4", "space_group": "P6/mmm", "property": "altermagnetism and spin splitting", "method": {"name": "r²SCAN", "program": "dft", "known_error": "Its classing of a given order agreed with a second analysis for all 137 antiferromagnets in our tests, so it is as sure as the calculated order and structure."}, "notes": ["The remaining notes are on the crystal's structure and ground state.", "r²SCAN can give a metal moments that are too large, or that the real one lacks, and can choose the wrong order."], "values": {"is_altermagnet": false, "largest_spin_moment_within_a_sphere_μB": 2.26}, "structure": {"cell": {"a": 2.981, "c": 6.129}, "sites": [["V", "1a", 0, 0, 0], ["Cr", "1b", 0, 0, 0.5], ["B", "4h", "1/3", "2/3", 0.2496]], "relaxed_in": "r²SCAN", "starting_structure": "a calculated one from the Materials Project"}, "ground_state": {"method": "r²SCAN", "program": "dft", "energy_above_hull_meV_per_atom": 0, "magnetic_order": "antiferromagnetic"}, "notes_on_the_results": {"notes": ["In the calculated order, spins are parallel out to 5.96 Å, and opposed in all of the Cr–Cr pairs at 6.13 Å and in all at 6.82 Å. The real crystal's pattern can be another.", "It isn't an altermagnet, since a translation takes one spin's atoms to the other's, which makes the two spins' bands the same at every k-point. None of the orders that were searched is one."]}}